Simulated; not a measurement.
{"formula": "Cu3O2(SeO4)", "space_group": "Cmcm", "property": "magnetic ground state among collinear orders", "method": {"name": "r²SCAN+U (U = 3 eV on Cu)", "program": "dft", "known_error": "It can choose the wrong order, or give one to a crystal that really has none, and on three antiferromagnets of divalent Cu in our tests, r²SCAN with a U made the strongest coupling 1.3 to 1.9 times the measured one. Its competing phases and elements may have used any of our builds. Put on one zero, their energies agreed within 0.13 meV per atom in nine of ten, but about one magnetic run in fifty ended in another state."}, "notes": ["The moments are spins alone, and a site's is that within a sphere whose radius is about 0.4 of its atom's shortest bond.", "A label such as Cu1 counts that element's sites, in the structure's order.", "In our tests on ten oxides and oxychlorides of divalent Cu, the gap in r²SCAN with a U missed measured ones by 0.4 eV on average, and was from 1.0 too narrow to 0.4 too wide."], "caution": "Some of these results are doubtful; see the notes after them.", "values": {"magnetic_order": "antiferromagnetic", "kind_of_order_is_decided_in_this_method": true, "net_moment_μB_per_formula_unit": 0.0, "site_moments_μB": {"Cu1": [0.63, -0.63], "Cu2": [0.66, -0.66]}, "list_of_orders": [{"order": "the ground state's order (spins opposed in all of the Cu1–Cu1 pairs at 2.72 Å, none of the Cu1–Cu2 pairs at 2.75 Å, all of the Cu2–Cu2 pairs at 2.96 Å, all of the Cu1–Cu2 pairs at 3.62 Å and half of the Cu2–Cu2 pairs at 5.15 Å)", "energy_meV_per_magnetic_atom": -17.1}, {"order": "spins opposed in all of the Cu1–Cu1 pairs at 2.72 Å, none of the Cu1–Cu2 pairs at 2.75 Å, none of the Cu2–Cu2 pairs at 2.96 Å, all of the Cu1–Cu2 pairs at 3.62 Å and none of the Cu2–Cu2 pairs at 5.15 Å", "energy_meV_per_magnetic_atom": -11.4}, {"order": "spins opposed in all of the Cu1–Cu1 pairs at 2.72 Å, none of the Cu1–Cu2 pairs at 2.75 Å, none of the Cu2–Cu2 pairs at 2.96 Å, all of the Cu1–Cu2 pairs at 3.62 Å and all of the Cu2–Cu2 pairs at 5.15 Å", "energy_meV_per_magnetic_atom": -10.4}, {"order": "spins opposed in none of the Cu1–Cu1 pairs at 2.72 Å, all of the Cu1–Cu2 pairs at 2.75 Å, none of the Cu2–Cu2 pairs at 2.96 Å, all of the Cu1–Cu2 pairs at 3.62 Å and none of the Cu2–Cu2 pairs at 5.15 Å", "energy_meV_per_magnetic_atom": 0}]}, "structure": {"cell": {"a": 7.784, "b": 12.485, "c": 5.257}, "sites": [["Cu", "4c", 0, 0.0279, 0.25], ["Cu", "8g", 0.1913, 0.4227, 0.25], ["Se", "4c", 0, 0.7006, 0.25], ["O", "8e", 0.1756, 0, 0], ["O", "8f", 0, 0.383, 0.0044], ["O", "8g", 0.1771, 0.7675, 0.25]], "relaxed_in": "r²SCAN+U (U = 3 eV on Cu)", "starting_structure": "a calculated one from the Alexandria database"}, "ground_state": {"method": "r²SCAN+U", "program": "dft", "energy_above_hull_meV_per_atom": 62}, "notes_on_the_results": {"notes": ["By their coarse meshes of k-points, the list's energies can be several meV off.", "The crystal's relaxation moved far from the starting structure.", "The crystal's relaxation began in space group Cmc2_1 with 20 atoms in the primitive cell, and ended within 0.03 Å of the higher symmetry of space group Cmcm.", "Spins are opposed in all of the Cu1–Cu1 pairs at 2.72 Å and in none of the Cu1–Cu2 pairs at 2.74 Å.", "This is the lowest state found from 31 collinear starts. The list's distances and energies, per Cu, are from rougher runs with fewer k-points, on the structure relaxed from parallel spins. With the two compared states relaxed and with the full k-points, this state lies 18.2 meV per Cu below the state that parallel spins led to. Some spins of a parallel start turned over by themselves, so there is no relaxed parallel state to compare with. The list leaves out further states, from −3.8 up.", "The electrons with a U may settle in several states, and this is the lowest that a search found in this cell."]}}